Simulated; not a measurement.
{"formula": "Cs5CuO2Se", "space_group": "P4/mmm", "property": "Bader charges", "method": {"name": "r²SCAN+rVV10, with Bader's analysis of the density", "program": "our DFT code", "known_error": "In our tests on over 100 crystals, our DFT code's and VASP's mean charges of an element differed by 0.01 e in the median, and by about 0.3 e at most, in perchlorates, where our DFT code's match a calculation with all the electrons."}, "notes": ["A Bader charge is not an oxidation state: in a salt it's usually smaller, and in an alloy it also counts how the atoms share the space.", "Our own script averages the atoms' charges, and gives any maximum of the density on a bond between two like atoms of a non-metal or metalloid to those atoms.", "The remaining notes are on the crystal's structure and ground state.", "r²SCAN binds monovalent Cu in oxides too weakly against divalent Cu and the metal, by about 0.1 eV for each Cu atom in our test against measurement. So it makes Cu₂O unstable against CuO and Cu, though the real one is stable.", "r²SCAN+rVV10 puts Cu's and Ag's filled d levels too high, so such a compound's gap is typically 0.6 to 1.1 eV too narrow, and can close."], "values": {"mean_charges_e": {"Cs": 0.76, "Cu": 0.33, "O": -1.33, "Se": -1.47}, "mean_basin_volumes_Å3": {"Cs": 37.8, "Cu": 26.8, "O": 16.5, "Se": 51.0}}, "structure": {"cell": {"a": 5.816, "c": 9.361}, "sites": [["Cs", "1a", 0, 0, 0], ["Cs", "4i", 0, 0.5, 0.2635], ["Cu", "1b", 0, 0, 0.5], ["O", "2g", 0, 0, 0.3098], ["Se", "1c", 0.5, 0.5, 0]], "relaxed_in": "r²SCAN+rVV10", "starting_structure": "a calculated one, made by putting other elements into a structure from the Materials Project or the Crystallography Open Database and relaxing it with the learned potential PET-OMat"}, "ground_state": {"method": "r²SCAN+rVV10", "program": "our DFT code", "energy_above_hull_meV_per_atom": 9, "magnetic_order": "none"}, "notes_on_the_results": {"notes": ["The basins leave out 5% of the cell, where the density is under 0.001 electrons per bohr³."]}, "run_times": {"this_property": ["Our DFT code, r²SCAN+rVV10 single point with Bader charges (9 atoms, 128 k-points): 39 s on 4 vCPUs (Intel Xeon)."]}}